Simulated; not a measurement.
{"material": "amorphous Ti₅₅Ta₄₅ oxide", "nominal_atomic_percent": {"O": 68.99, "Ta": 13.95, "Ti": 17.05}, "how_its_cells_were_made": "The learned potential PET-MAD-S 1.6 cooled 6 melts of about 100 atoms (starting temperature 3800 to 4300 K) at 84 to 95 K/ps, with its pressure corrected to DFT's, to 45% of their starting temperature, and then to 300 K in a few ps. VASP, in r²SCAN+rVV10 without spin, then relaxed each glass's atoms and volume at 0 K. Springs kept the hot anions from pairing. So fast a quench leaves more disorder than a real glass has, and the composition may really crystallise or unmix.", "cell": "Number 6 of 6. One cell's values scatter about the glass's.", "atoms_in_the_cell": {"O": 69, "Ta": 14, "Ti": 17}, "structure": {"method": "A learned potential's quench, last relaxed in r²SCAN+rVV10 by our DFT code.", "cubic_cell_side_angstrom": 10.681, "positions_angstrom": {"O": [[6.07, 2.26, 10.63], [1.46, 2.39, 8.49], [6.58, 4.85, 9.57], [7.67, 8.85, 6.42], [3.96, 9.79, 6.09], [9.86, 5.77, 3.57], [1.07, 5.78, 5.48], [5.49, 4.41, 6.84], [3.83, 5.45, 4.13], [1.34, 1.14, 5.99], [2.84, 8.14, 0.19], [8.73, 3.08, 10.07], [1.09, 9.98, 1.9], [1.06, 2.8, 1.8], [7.52, 9.11, 1.17], [10.46, 8.82, 4.45], [2.58, 10.62, 4.18], [10.65, 0.81, 3.77], [4.8, 8.32, 2.74], [4.61, 0.29, 2.74], [4.15, 1.89, 8.56], [9.35, 2.38, 2.16], [0.81, 6.73, 10.61], [3.29, 6.17, 6.62], [1.48, 9.29, 6.55], [9.33, 1.71, 6.11], [1.78, 7.31, 2.57], [6.13, 10.64, 7.69], [2.95, 3.35, 6.26], [3.27, 2.15, 0.62], [9.27, 0.38, 0.91], [6.69, 1.19, 1.97], [9.09, 6.74, 5.68], [6.74, 6.48, 7.57], [0.97, 1.06, 0.01], [7.75, 8.33, 9.11], [7.6, 0.48, 9.88], [0.22, 3.86, 6.76], [10.57, 0.2, 8.07], [6.41, 5.24, 4.44], [8.86, 5.48, 8.71], [9.85, 7.9, 2.0], [2.94, 4.92, 0.69], [4.7, 0.04, 10.43], [7.99, 0.35, 4.13], [4.39, 6.31, 9.43], [7.51, 7.63, 3.32], [10.43, 9.11, 10.21], [2.49, 10.24, 9.1], [4.98, 1.65, 5.1], [4.77, 3.18, 2.32], [1.59, 4.81, 2.93], [7.21, 2.73, 3.95], [7.0, 2.56, 7.98], [2.21, 7.81, 8.41], [5.49, 8.14, 0.02], [2.83, 8.02, 4.75], [1.95, 5.03, 8.68], [7.51, 6.6, 0.36], [9.94, 4.97, 1.01], [5.21, 7.63, 5.69], [5.87, 9.91, 4.67], [5.73, 5.82, 2.0], [7.5, 3.91, 1.43], [10.1, 8.02, 7.81], [8.38, 4.35, 6.29], [2.73, 2.58, 3.66], [4.7, 8.52, 8.08], [10.07, 3.51, 4.27]], "Ta": [[6.26, 4.18, 2.85], [7.18, 4.43, 7.7], [6.3, 7.63, 1.86], [0.82, 8.16, 1.24], [8.49, 5.02, 10.5], [8.0, 1.94, 0.69], [0.22, 1.0, 1.74], [0.72, 9.19, 8.37], [8.48, 9.5, 10.38], [3.13, 1.78, 5.19], [5.91, 1.36, 8.89], [5.01, 5.79, 5.62], [2.5, 1.4, 9.61], [2.54, 6.18, 10.02]], "Ti": [[10.54, 4.19, 2.56], [2.78, 3.6, 1.99], [0.13, 1.84, 7.16], [5.86, 9.32, 6.5], [0.92, 10.15, 4.84], [6.14, 6.76, 9.45], [2.22, 6.34, 4.08], [4.88, 1.25, 1.22], [9.27, 7.52, 3.81], [1.91, 4.68, 6.9], [4.03, 9.0, 9.8], [3.16, 8.16, 6.74], [9.91, 4.98, 5.45], [4.12, 9.43, 4.09], [6.29, 0.94, 3.85], [8.41, 7.52, 7.27], [9.0, 1.83, 4.33]]}}, "density": {"method": "The volume that VASP's r²SCAN+rVV10 gave after the learned potential's quench.", "known_error": "It was 4% from the measured density (root mean square) in 45 oxide glasses and dense films.", "g_per_cm3": 6.07}, "thermal_conductivity": {"method": "Calculated by the harmonic theory of Allen and Feldman, in r²SCAN+rVV10 without spin, by our plane-wave PAW DFT code. That relaxed the cell's atoms again at its volume, to 0.003 eV/Å, and found its force constants by perturbation theory, at 500 eV and Γ. They were interpolated to 4×4×4 wavevectors, with the long-ranged forces of the Born charges. A mode's diffusivity sums its couplings to the others by the heat flux, and we gave that sum's delta function a Gaussian's standard deviation of 1.2 meV, which is four spacings of the lower half of the modes. The modes have Bose–Einstein statistics, and the structure is frozen at every temperature. Anharmonicity, the long free paths of sound waves, any electrons' heat and a film's interfaces are left out.", "known_error": "It usually reads low, and it failed its check on films. For about 55 bulk oxide glasses at room temperature, it gave a median 0.8 of the measured value, and 0.65 to 1.1 for eight in ten. About a quarter of those were measured as diffusivities, which we multiplied by our own heat capacities. For 19 oxide and nitride films the median was 0.8 too, but that range was 0.5 to 1.6, and it predicted the changes between one laboratory's films no better than assuming none. In–Zn and In–Ga–Zn oxides read 0.45 to 0.75, and no oxide of Hf or Zr could be checked. Other temperatures are nearly unchecked, and the cold values can be much lower still, as Si₃N₄'s was at 100 K.", "at_300_k_w_per_m_k": 0.884, "along_x_y_and_z_at_300_k_w_per_m_k": [0.859, 0.906, 0.887], "by_temperature_w_per_m_k": {"100 K": 0.406, "150 K": 0.584, "200 K": 0.716, "250 K": 0.813, "300 K": 0.884, "400 K": 0.975, "500 K": 1.03, "600 K": 1.06}}, "dielectric_response": {"method": "Perturbation theory in r²SCAN+rVV10 by our DFT code, on a shifted 2×2×2 mesh, with the ions' part from the harmonic modes at Γ. One soft mode can dominate that part in a cell.", "known_error": "These weren't themselves checked against measurements. In 356 oxide cells both constants were a median 2% above those of a method in VASP, whose static constant erred by about 25% against measured oxides. That one was 1.6 to 1.8 times too high for five of nine films with much La or Zr, and only 0.4 to 0.6 of the four highest measured constants, those of Nb₂O₅, SrTa₂O₆, LaLuO₃ and a bismuth borate.", "electronic_dielectric_constant": 5.16, "static_dielectric_constant": 27.3, "mean_born_charges_e": {"O": -2.64, "Ta": 6.41, "Ti": 5.44}}, "run_times": ["r²SCAN+rVV10 relaxation, perturbation theory with a field and Allen–Feldman sums in our DFT code (100 atoms): 571 s on 16 vCPUs (AMD EPYC)."]}